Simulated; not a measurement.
{"formula": "SrRuO3", "space_group": "I4/mcm", "property": "dilute substitutional solute", "of": {"solute": "Ga"}, "method": {"name": "r²SCAN supercell, relaxed in a fixed cell and corrected for its strain", "program": "dft", "known_error": "In pure non-magnetic metals, plain r²SCAN missed 22 measured heats of solution by 0.13 eV on average and up to 0.5, 32 changes of volume by 0.6 Å³ and up to 3.8, with transition metals' the worst, and 18 bindings with a vacancy by 0.07 eV and up to 0.2, and all three heats at saturation were 0.3 to 0.7 eV too high; no compound was checked; no magnet was checked in this functional."}, "notes": ["One atom of Ga took the place of one of Ru or Sr or O in a ferromagnetic supercell of 60 atoms that repeats every 9.6 Å, and the atoms were relaxed in the fixed cell. Each of four unlike sites was calculated.", "An element's sites are numbered in the order in which the structure lists them.", "The remaining notes are on the crystal's structure and ground state.", "A real form can lie above another if it is made at high pressure or temperature. DFT can also misrank two forms, as r²SCAN puts rutile above anatase, and hcp Co above bcc.", "Without a U, r²SCAN can turn an insulating oxide or halide with moments into a metal.", "r²SCAN can give a metal moments that are too large, or that the real one lacks, and can choose the wrong order."], "caution": "The crystal's structure or ground state is in some doubt; see the notes after the results.", "structure": {"cell": {"a": 5.519, "c": 7.965}, "sites": [["Sr", "4b", 0, 0.5, 0.25], ["Ru", "4c", 0, 0, 0], ["O", "4a", 0, 0, 0.25], ["O", "8h", 0.2059, 0.7059, 0]], "relaxed_in": "r²SCAN", "starting_structure": "a calculated one from the Materials Project"}, "values": {"replaces": "Ru", "heat_of_solution_from_its_element_eV": -3.61, "chemical_potential_of_the_replaced_atom_for_that_heat_from_its_element_eV": -1.12, "heat_of_solution_at_saturation_eV": -0.02, "change_of_volume_Å3_per_solute_atom": -2.8}, "ground_state": {"method": "r²SCAN", "program": "dft", "energy_above_hull_meV_per_atom": 6, "magnetic_order": "ferromagnetic"}, "notes_on_the_results": {"notes": ["Its heat of solution on Ru is −3.61 eV, counted from α-Ga (space group Cmce), so dissolving it gives off heat. That is for the growth of the host that favours the solute most, with a chemical potential, counted from the element at 0 K, of −1.12 eV for Ru, in equilibrium with solid Sr₅Ru₄O₁₅ (structure by analogy). The heat would be −0.52 eV on Sr, 4.25 eV on O2 and 4.35 eV on O1, in the growth that favours each. So those differences needn't be site preferences. The Ga prefers the site of Ru to that of Sr by 3.09 eV where the host is grown poorest in Ru or Sr, and the site of Ru to that of Sr by 2.93 eV where it is poorest in O. At saturation the heat on Ru is −0.02 eV, with chemical potentials, counted from the elements at 0 K, of −2.70 eV for Ga and −0.22 eV for Ru, in equilibrium with solid Sr₂GaRuO₆ from our own calculations. That heat depends on how stable solid Sr₂GaRuO₆ really is, for which only a predicted structure was used. With little or no cost even then, it may dissolve far beyond the dilute limit, or form a compound that isn't listed.", "With the Ga on Ru, relaxing moves the nearest atoms: 6 O by under 0.01 Å on average. The Ga stays on the site, and as nearest neighbours has 6 O at 1.96 to 2.01 Å. By the cell's stress and the host's bulk modulus, each atom of Ga would shrink the crystal by 2.8 Å³, or 23% of a mean atom's volume. The solute is set against the supercell relaxed without it, which lies 0.08 eV under the undistorted crystal. The Ga has next to no moment. It changes the crystal's net moment by −1.10 μB.", "On Sr the Ga would change the volume by −1.2 Å³, ends 0.95 Å off the site, and has 5 O at 1.96 to 2.07 Å. On O1 it would change the volume by +18.6 Å³, and has 2 Ru at 2.18 Å.", "With the Ga on O2, a check fails. One Sr lies 6.2 Å away, about as far as the supercell reaches, yet its bond to one O, which is 4.6 Å from the defect, goes from 3.03 to 2.70 Å. So the distortion may be that of the defect and its copies together, and a lone one's may differ. That bears only on a much dearer site's figure.", "No site between the atoms was calculated. Each cell was relaxed again after the Ga had been pushed 0.3 Å off its place, so that no symmetry could hold it. That gained no more than 0.02 eV. A lower form may still have been missed. Zero-point motion and the entropy of vibrations are left out.", "The remaining notes are on the crystal's structure and ground state.", "The crystal lies 6 meV per atom above another structure of this formula, one from the Materials Project in space group Pnma.", "The Ru ions lie on a symmetry axis and, by a rough count from the net moment, may have their d level partly filled, and no run started from a Jahn–Teller distortion that alternates from ion to ion. So r²SCAN could have missed a gap that needs such a distortion, or an order of the orbitals or charges.", "The ground state leaves out spin–orbit coupling, which is strong on Ru, and can change or remove the moments, and with them the order and any gap."]}, "run_times": {"this_property": ["Choice of a supercell: 2 s on 16 vCPUs (AMD EPYC).", "r²SCAN single point, 8 runs (spin-polarised): from 26 s (10 atoms, 1,296 k-points) to 12 min (60 atoms, 216 k-points) on 16 vCPUs (AMD EPYC), summing to 46 min.", "r²SCAN single point, 3 runs (60 atoms, 216 k-points, spin-polarised): 6.7 to 9.6 min each on 32 vCPUs (AMD EPYC), summing to 23 min.", "r²SCAN relaxation in a fixed cell, 12 runs (60 atoms, 3×3×3 k-mesh, spin-polarised): from 76 s (5 steps) to 5.6 min (12 steps) on 16 vCPUs, summing to 38 min.", "Together these used 35 vCPU-hours.", "Its runs, timed or not, include those on the perfect crystal, but not any shared ones behind its elements' energies and its competing phases."]}}